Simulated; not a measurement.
{"series": "The ions of MoHₙF, in the gas", "what_changes": "the number of H ligands, n", "about": "These values are gathered from the members' own records, and the series may have further members that aren't given here. A pair of members is compared in the methods that have both. The methods disagree on it if two put it in opposite orders, each by more than any stated margin, and it's otherwise too close to tell if one is within that margin. Signs are counted likewise. A percentage is null where the mean size is within the margin. Agreement between methods doesn't show that they're right.", "quantities": [{"quantity": "the vertical ionisation energy, in eV", "methods_and_checks": ["Single points in PySCF, in a triple-zeta basis with diffuse functions (quadruple zeta for CCSD(T)), on ωB97X-D3(BJ) structures, with a shared spin–orbit shift and, unless the value is vertical, zero-point energy. A member may never have been made. The check that follows covers only the members that are marked as within it. On 24 measured vertical ionisation energies of transition metals' compounds (d⁰ and d¹⁰ halides and oxides, metallocenes and two carbonyls), ωB97M-V is off by a mean of 0.22 eV (2.3%), which passes the limit of 5% that was set beforehand, as do its trends."], "members": [{"member": "MoF", "ωB97M-V": 7.91, "PBE0-D3(BJ)": 8.11, "r²SCAN-D4": 8.31, "B2GP-PLYP-D3(BJ)": 7.95, "CCSD(T)": 8.05}, {"member": "MoHF", "ωB97M-V": 8.53, "PBE0-D3(BJ)": 8.67, "r²SCAN-D4": 8.78, "B2GP-PLYP-D3(BJ)": 8.6, "CCSD(T)": 8.66}, {"member": "MoH2F", "ωB97M-V": 9.09, "PBE0-D3(BJ)": 9.14, "r²SCAN-D4": 9.09, "B2GP-PLYP-D3(BJ)": 9.1, "CCSD(T)": 9.1}], "agreement": {"margin": 0.05, "all methods": {"on_each_member's_sign": {"agree": 3, "disagree": 0}, "on_each_pair's_order": {"agree": 3, "disagree": 0}}, "PBE0-D3(BJ) against ωB97M-V": {"on_each_member's_sign": {"agree": 3, "disagree": 0}, "on_each_pair's_order": {"agree": 3, "disagree": 0}, "mean_difference": 0.13, "mean_absolute_difference_as_percent_of_the_mean_size": 1.5, "mean_absolute_difference_in_changes_between_members_as_percent_of_their_mean_size": 12.7}, "r²SCAN-D4 against ωB97M-V": {"on_each_member's_sign": {"agree": 3, "disagree": 0}, "on_each_pair's_order": {"agree": 3, "disagree": 0}, "mean_difference": 0.217, "mean_absolute_difference_as_percent_of_the_mean_size": 2.5, "mean_absolute_difference_in_changes_between_members_as_percent_of_their_mean_size": 33.9}, "B2GP-PLYP-D3(BJ) against ωB97M-V": {"on_each_member's_sign": {"agree": 3, "disagree": 0}, "on_each_pair's_order": {"agree": 3, "disagree": 0}, "mean_difference": 0.04, "mean_absolute_difference_as_percent_of_the_mean_size": 0.5, "mean_absolute_difference_in_changes_between_members_as_percent_of_their_mean_size": 5.1}, "CCSD(T) against ωB97M-V": {"on_each_member's_sign": {"agree": 3, "disagree": 0}, "on_each_pair's_order": {"agree": 3, "disagree": 0}, "mean_difference": 0.0933, "mean_absolute_difference_as_percent_of_the_mean_size": 1.1, "mean_absolute_difference_in_changes_between_members_as_percent_of_their_mean_size": 11.0}}}, {"quantity": "the adiabatic ionisation energy, in eV", "methods_and_checks": ["Single points in PySCF, in a triple-zeta basis with diffuse functions (quadruple zeta for CCSD(T)), on ωB97X-D3(BJ) structures, with a shared spin–orbit shift and, unless the value is vertical, zero-point energy. A member may never have been made. Each ion has the lowest form that any start reached. Other isomers weren't searched for, and may lie lower. The check that follows covers only the members that are marked as within it. On 23 measured adiabatic ionisation energies of transition metals' compounds (small oxides, carbonyls, Cp compounds and three monofluorides), ωB97M-V is off by a mean of 0.22 eV (2.9%), which passes the limit of 5% that was set beforehand, as do its trends."], "members": [{"member": "MoF", "ωB97M-V": 7.86, "PBE0-D3(BJ)": 8.05, "r²SCAN-D4": 8.26, "B2GP-PLYP-D3(BJ)": 7.9, "CCSD(T)": 8.01}, {"member": "MoHF", "ωB97M-V": 8.45, "PBE0-D3(BJ)": 8.57, "r²SCAN-D4": 8.7, "B2GP-PLYP-D3(BJ)": 8.52, "CCSD(T)": 8.59}, {"member": "MoH2F", "note": "MoH2F⁺ has 1 new H–H contact at a bonding distance (0.77 Å). So this value isn't comparable with an intact ion's.", "ωB97M-V": 8.13, "PBE0-D3(BJ)": 8.19, "r²SCAN-D4": 8.43, "B2GP-PLYP-D3(BJ)": 8.08, "CCSD(T)": 8.16}], "agreement": {"margin": 0.05, "all methods": {"on_each_member's_sign": {"agree": 3, "disagree": 0}, "on_each_pair's_order": {"agree": 3, "disagree": 0}}, "PBE0-D3(BJ) against ωB97M-V": {"on_each_member's_sign": {"agree": 3, "disagree": 0}, "on_each_pair's_order": {"agree": 3, "disagree": 0}, "mean_difference": 0.123, "mean_absolute_difference_as_percent_of_the_mean_size": 1.5, "mean_absolute_difference_in_changes_between_members_as_percent_of_their_mean_size": 22.0}, "r²SCAN-D4 against ωB97M-V": {"on_each_member's_sign": {"agree": 3, "disagree": 0}, "on_each_pair's_order": {"agree": 3, "disagree": 0}, "mean_difference": 0.317, "mean_absolute_difference_as_percent_of_the_mean_size": 3.9, "mean_absolute_difference_in_changes_between_members_as_percent_of_their_mean_size": 25.4}, "B2GP-PLYP-D3(BJ) against ωB97M-V": {"on_each_member's_sign": {"agree": 3, "disagree": 0}, "on_each_pair's_order": {"agree": 3, "disagree": 0}, "mean_difference": 0.02, "mean_absolute_difference_as_percent_of_the_mean_size": 0.7, "mean_absolute_difference_in_changes_between_members_as_percent_of_their_mean_size": 20.3}, "CCSD(T) against ωB97M-V": {"on_each_member's_sign": {"agree": 3, "disagree": 0}, "on_each_pair's_order": {"agree": 3, "disagree": 0}, "mean_difference": 0.107, "mean_absolute_difference_as_percent_of_the_mean_size": 1.3, "mean_absolute_difference_in_changes_between_members_as_percent_of_their_mean_size": 20.3}}}, {"quantity": "the adiabatic electron affinity, in eV", "methods_and_checks": ["Single points in PySCF, in a triple-zeta basis with diffuse functions (quadruple zeta for CCSD(T)), on ωB97X-D3(BJ) structures, with a shared spin–orbit shift and, unless the value is vertical, zero-point energy. A member may never have been made. Each ion has the lowest form that any start reached. Other isomers weren't searched for, and may lie lower. The check that follows covers only the members that are marked as within it. On 36 measured adiabatic electron affinities of transition metals' compounds (mostly oxides and carbonyls, with only two halides), ωB97M-V is off by a mean of 0.20 eV (9.8%), which passes the limit of 12% that was set beforehand, as do its trends."], "members": [{"member": "MoF", "note": "The methods disagree on the spin of MoF⁻: the septet is lower in r²SCAN-D4, by up to 0.07 eV. The relaxed MoF⁻ is taken as the quintet in every method.", "ωB97M-V": 0.88, "PBE0-D3(BJ)": 0.65, "r²SCAN-D4": 0.61, "B2GP-PLYP-D3(BJ)": 0.79, "CCSD(T)": 0.94}, {"member": "MoHF", "ωB97M-V": 1.21, "PBE0-D3(BJ)": 1.26, "r²SCAN-D4": 1.23, "B2GP-PLYP-D3(BJ)": 1.22, "CCSD(T)": 1.34}, {"member": "MoH2F", "ωB97M-V": 1.41, "PBE0-D3(BJ)": 1.41, "r²SCAN-D4": 1.37, "B2GP-PLYP-D3(BJ)": 1.39, "CCSD(T)": 1.51}], "agreement": {"margin": 0.05, "all methods": {"on_each_member's_sign": {"agree": 3, "disagree": 0}, "on_each_pair's_order": {"agree": 3, "disagree": 0}}, "PBE0-D3(BJ) against ωB97M-V": {"on_each_member's_sign": {"agree": 3, "disagree": 0}, "on_each_pair's_order": {"agree": 3, "disagree": 0}, "mean_difference": -0.06, "mean_absolute_difference_as_percent_of_the_mean_size": 8.0, "mean_absolute_difference_in_changes_between_members_as_percent_of_their_mean_size": 52.8}, "r²SCAN-D4 against ωB97M-V": {"on_each_member's_sign": {"agree": 3, "disagree": 0}, "on_each_pair's_order": {"agree": 3, "disagree": 0}, "mean_difference": -0.0967, "mean_absolute_difference_as_percent_of_the_mean_size": 9.4, "mean_absolute_difference_in_changes_between_members_as_percent_of_their_mean_size": 54.7}, "B2GP-PLYP-D3(BJ) against ωB97M-V": {"on_each_member's_sign": {"agree": 3, "disagree": 0}, "on_each_pair's_order": {"agree": 3, "disagree": 0}, "mean_difference": -0.0333, "mean_absolute_difference_as_percent_of_the_mean_size": 3.4, "mean_absolute_difference_in_changes_between_members_as_percent_of_their_mean_size": 18.9}, "CCSD(T) against ωB97M-V": {"on_each_member's_sign": {"agree": 3, "disagree": 0}, "on_each_pair's_order": {"agree": 3, "disagree": 0}, "mean_difference": 0.0967, "mean_absolute_difference_as_percent_of_the_mean_size": 8.3, "mean_absolute_difference_in_changes_between_members_as_percent_of_their_mean_size": 13.2}}}, {"quantity": "the peak of the total cross section for ionisation by electrons, in Å²", "methods_and_checks": ["The binary-encounter-Bethe (BEB) model, on PySCF's Hartree–Fock orbitals with its threshold moved to DFT's ionisation energy, or on G₀W₀'s levels from ωB97X-D3(BJ). Both have core potentials beyond Ne. On 1 measured peak cross section of a transition metal's compound, BEB on Hartree–Fock's levels is off by 0.30 Å² (2.0%), but that is too few to judge."], "members": [{"member": "MoF", "BEB on Hartree–Fock's levels": 6.17, "BEB on G₀W₀'s levels": 7.57}, {"member": "MoHF", "BEB on Hartree–Fock's levels": 6.39, "BEB on G₀W₀'s levels": 7.59}, {"member": "MoH2F", "BEB on Hartree–Fock's levels": 6.52, "BEB on G₀W₀'s levels": 7.65}], "agreement": {"BEB on G₀W₀'s levels against BEB on Hartree–Fock's levels": {"on_each_member's_sign": {"agree": 3, "disagree": 0}, "on_each_pair's_order": {"agree": 3, "disagree": 0}, "mean_difference": 1.24, "mean_absolute_difference_as_percent_of_the_mean_size": 19.5, "mean_absolute_difference_in_changes_between_members_as_percent_of_their_mean_size": 77.1}}}, {"quantity": "the mean static electronic polarisability, in Å³", "methods_and_checks": ["ωB97M-V without its VV10 term, in PySCF, with all electrons in x2c-TZVPPall and diffuse functions. The polarisability is the electronic part alone, from the dipole in small static fields. The check that follows covers only the members that are marked as within it. On 16 measured polarisabilities (of hydrides, halides, three metallocenes and OsO4), ωB97M-V is off by a mean of 0.31 Å³ (3.6%), which passes the limit of 6% that was set beforehand, as do its trends."], "members": [{"member": "MoF", "ωB97M-V": 8.7}, {"member": "MoHF", "ωB97M-V": 7.44}, {"member": "MoH2F", "ωB97M-V": 6.89}]}]}